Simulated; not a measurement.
{"series": "H beside C on the Ga site of GaN in a stack of Al₂O₃ on GaN(0001), by its depth at interface 1, the Ga face, (0001), of GaN under Al₂O₃", "what_changes": "its depth, and with it the local bonds and strain, which differ from site to site", "about": "These values are gathered from the members' own records, and the series may have further members that aren't given here. A pair of members is compared in the methods that have both. The methods disagree on it if two put it in opposite orders, each by more than any stated margin, and it's otherwise too close to tell if one is within that margin. Signs are counted likewise. A percentage is null where the mean size is within the margin. Agreement between methods doesn't show that they're right.", "quantities": [{"quantity": "the binding energy against the free atoms or radicals, in eV, with the Fermi level at mid-gap in GaN", "methods_and_checks": ["Plane-wave PAW DFT, with waves that fade out about a cutoff of 510 eV and end at 561, the one k-point (¼, ¼, ¼) and 0.01 eV of Gaussian smearing. The meta-GGA r²SCAN and the screened hybrid HSE06 each relaxed all the atoms, at a fixed lattice. The learned potential PET-MAD proposed the forms. Each defect is in its lowest held charge, and a group such as OH is whole unless a note says otherwise. A layer's band edges are calculated apart, in the same functional on a k-mesh, and lined up by the potential at its inner atoms. They are the bulk material's, and lack a thin layer's confinement, though a monolayer's are those of the lone sheet. A crystal's have r²SCAN's shift from spin–orbit coupling, which nothing else has, and a glass's lie in the tails of its bands. Against 10 measured activation energies of H₂'s reaction with dangling bonds and of the H's loss, with zero-point terms, HSE06 was 0.35 eV off on average (16% of their size). That missed our marks, but beat predicting no change between like cases. The others' mean misses were: HISS 0.36 eV (17%), r²SCAN 0.39 eV (18%). At the Si and Ge of a channel, its barriers counted from H₂ in the gas were on average 0.33 eV too low (21%), and its energies to free an H atom 0.48 eV too high (18%). Some of the measured barriers count from H₂ dissolved in the oxide, which could move that first error by 0.1 eV (6%) either way. Those are all in Si, SiGe, SiC or SiO₂, and no other material's, passivant's or step's energy was checked. r²SCAN's anharmonic X–H stretches were on average 2.6% from 12 measured ones, some of them on free surfaces. That failed our check, as it did no better between like cases than predicting no change. Against 10 measured levels of dangling bonds at Si and SiC under SiO₂, HSE06 was 0.58 eV off on average (28% of the gap). That failed our check, as it did no better between like cases than predicting no change. On Si its +1/0 levels were on average 0.31 eV too low (28%), and its 0/−1 levels 0.13 eV too high (12%). On SiC those of a C adatom over a second-layer C, which may not be the measured centre, were 2.01 eV too high (62%). On the hollow site, which was tried afterwards, its +1/0 level was 0.43 eV too low (13%), and its 0/−1 level 0.92 eV too high (28%). Against 46 measured levels of main-group defects in bulk crystals, placed in the middle of such stacks' channels, HSE06 gave a value for 43, and was 0.13 eV off on average (7% of the gap). That missed our marks, but beat predicting no change between like cases. Against 24 measured levels of transition metals placed likewise, HSE06 was 0.18 eV off on average (13% of the gap). That passed our check. Against 9 measured levels in insulators, which are less surely assigned, HSE06 gave a value for 7, and was 0.54 eV off on average (8% of the insulator's calculated gap), mostly too low. That missed our marks, but beat predicting no change between like cases. Against 36 measured valence offsets at insulators, HSE06 was 0.73 eV off on average (36% of their size), mostly too low. That missed our marks, but beat predicting no change between like cases. HSE06's isotropic hyperfine couplings were a median of 22% from 9 measured ones. That missed our marks, but beat predicting no change between like cases. For Al₂O₃ on GaN(0001), the HSE06 barrier for holes from GaN into amorphous Al₂O₃, at its (0001) face, is 0.65 eV (60%) under the median of 5 laboratories' measurements, which span 1.4 eV. For Al₂O₃ on GaN(0001), the HSE06 barrier for holes from GaN into amorphous Al₂O₃, at its (000-1) face, is 0.56 eV (28%) under one laboratory's measurement. For Al₂O₃ on GaN(0001), the HSE06 barrier for electrons from GaN into amorphous Al₂O₃, at its (0001) face, is 0.40 eV (18%) under one laboratory's measurement. On Al₂O₃ on GaN(0001): The disorder of so small a cell leaves a built-in field of about 0.9 V/nm in the film, in HSE06, which shifts its levels with depth. The Al₂O₃ has partly ordered, following the crystal, with its O in five planes, so it is no true glass, though its band edges are taken as the glass's."], "members": [{"member": "at a depth of 1.3 Å (Ga139, which was bonded to three N and one O)", "note": "At mid-gap HSE06 has the charge +1 when bare, and +2 with the passivant. In HSE06's charge +2, +1 and −2 the passivant isn't bonded to C286, as it is in the rest. A level between the two sorts moves the passivant, which may have a barrier. Bare: In HSE06 these atoms have left their sites in the clean stack, by up to 1.9 Å: in charge −2 and −3, C286. The energies and levels of such a charge include that rearrangement. With the passivant: In HSE06 these atoms have left their sites in the clean stack, by up to 1.9 Å: in charge −2, C286. The energies and levels of such a charge include that rearrangement.", "HSE06": 3.31, "HISS": 3.33, "r²SCAN": 3.12}, {"member": "at a depth of 3.3 Å (Ga110, which was bonded to four N)", "note": "At mid-gap HSE06 has the charge +1 when bare, and +2 with the passivant. In HSE06's charge +5, +4, +3, +2 and +1 the passivant isn't bonded to C286, as it is in the rest. A level between the two sorts moves the passivant, which may have a barrier. Bare: In HSE06 these atoms have left their sites in the clean stack, by up to 2.3 Å: in charge +5, +4 and +3, N125, O151 and O225. The energies and levels of such a charge include that rearrangement. Bare: In HSE06's charge +5, +4 and +3 the stack has rebonded well beyond the defect, and an atom over 5 Å away has moved by over 1 Å. Its energy and levels include that rearrangement. Bare: In HSE06's charge +4 and +3 the stack's own anions have bonded to each other (N94–N125), which takes two holes. A level that makes such a bond may be the stack's own, and the search reaches it beside only some defects. With the passivant: In HSE06 these atoms have left their sites in the clean stack, by up to 2.2 Å: in charge +5, +4 and +3, N125, O151 and O225. The energies and levels of such a charge include that rearrangement. With the passivant: In HSE06's charge +4 the stack's own anions have bonded to each other (N94–N125), which takes two holes. A level that makes such a bond may be the stack's own, and the search reaches it beside only some defects.", "HSE06": 3.19, "HISS": 3.48, "r²SCAN": 3.05}, {"member": "at a depth of 5.9 Å (Ga79, which was bonded to four N)", "note": "At mid-gap HSE06 has the charge +1 when bare, and +2 with the passivant. In HSE06's charge +2 and +1 the passivant isn't bonded to C286, as it is in the rest. A level between the two sorts moves the passivant, which may have a barrier.", "HSE06": 3.03, "HISS": 3.23, "r²SCAN": 2.94}], "agreement": {"margin": 0.05, "all methods": {"on_each_member's_sign": {"agree": 3, "disagree": 0}, "on_each_pair's_order": {"agree": 2, "disagree": 1}}, "HISS against HSE06": {"on_each_member's_sign": {"agree": 3, "disagree": 0}, "on_each_pair's_order": {"agree": 2, "disagree": 1}, "mean_difference": 0.17, "mean_absolute_difference_as_percent_of_the_mean_size": 5.4, "mean_absolute_difference_in_changes_between_members_as_percent_of_their_mean_size": 96.4}, "r²SCAN against HSE06": {"on_each_member's_sign": {"agree": 3, "disagree": 0}, "on_each_pair's_order": {"agree": 3, "disagree": 0}, "mean_difference": -0.14, "mean_absolute_difference_as_percent_of_the_mean_size": 4.4, "mean_absolute_difference_in_changes_between_members_as_percent_of_their_mean_size": 35.7}}}, {"quantity": "the energy that passivation takes up, in eV, with atoms exchanged with their elements and the Fermi level at mid-gap in GaN", "methods_and_checks": ["Plane-wave PAW DFT, with waves that fade out about a cutoff of 510 eV and end at 561, the one k-point (¼, ¼, ¼) and 0.01 eV of Gaussian smearing. The meta-GGA r²SCAN and the screened hybrid HSE06 each relaxed all the atoms, at a fixed lattice. The learned potential PET-MAD proposed the forms. Each defect is in its lowest held charge, and a group such as OH is whole unless a note says otherwise. A layer's band edges are calculated apart, in the same functional on a k-mesh, and lined up by the potential at its inner atoms. They are the bulk material's, and lack a thin layer's confinement, though a monolayer's are those of the lone sheet. A crystal's have r²SCAN's shift from spin–orbit coupling, which nothing else has, and a glass's lie in the tails of its bands. Against 10 measured activation energies of H₂'s reaction with dangling bonds and of the H's loss, with zero-point terms, HSE06 was 0.35 eV off on average (16% of their size). That missed our marks, but beat predicting no change between like cases. The others' mean misses were: HISS 0.36 eV (17%), r²SCAN 0.39 eV (18%). At the Si and Ge of a channel, its barriers counted from H₂ in the gas were on average 0.33 eV too low (21%), and its energies to free an H atom 0.48 eV too high (18%). Some of the measured barriers count from H₂ dissolved in the oxide, which could move that first error by 0.1 eV (6%) either way. Those are all in Si, SiGe, SiC or SiO₂, and no other material's, passivant's or step's energy was checked. r²SCAN's anharmonic X–H stretches were on average 2.6% from 12 measured ones, some of them on free surfaces. That failed our check, as it did no better between like cases than predicting no change. Against 10 measured levels of dangling bonds at Si and SiC under SiO₂, HSE06 was 0.58 eV off on average (28% of the gap). That failed our check, as it did no better between like cases than predicting no change. On Si its +1/0 levels were on average 0.31 eV too low (28%), and its 0/−1 levels 0.13 eV too high (12%). On SiC those of a C adatom over a second-layer C, which may not be the measured centre, were 2.01 eV too high (62%). On the hollow site, which was tried afterwards, its +1/0 level was 0.43 eV too low (13%), and its 0/−1 level 0.92 eV too high (28%). Against 46 measured levels of main-group defects in bulk crystals, placed in the middle of such stacks' channels, HSE06 gave a value for 43, and was 0.13 eV off on average (7% of the gap). That missed our marks, but beat predicting no change between like cases. Against 24 measured levels of transition metals placed likewise, HSE06 was 0.18 eV off on average (13% of the gap). That passed our check. Against 9 measured levels in insulators, which are less surely assigned, HSE06 gave a value for 7, and was 0.54 eV off on average (8% of the insulator's calculated gap), mostly too low. That missed our marks, but beat predicting no change between like cases. Against 36 measured valence offsets at insulators, HSE06 was 0.73 eV off on average (36% of their size), mostly too low. That missed our marks, but beat predicting no change between like cases. HSE06's isotropic hyperfine couplings were a median of 22% from 9 measured ones. That missed our marks, but beat predicting no change between like cases. For Al₂O₃ on GaN(0001), the HSE06 barrier for holes from GaN into amorphous Al₂O₃, at its (0001) face, is 0.65 eV (60%) under the median of 5 laboratories' measurements, which span 1.4 eV. For Al₂O₃ on GaN(0001), the HSE06 barrier for holes from GaN into amorphous Al₂O₃, at its (000-1) face, is 0.56 eV (28%) under one laboratory's measurement. For Al₂O₃ on GaN(0001), the HSE06 barrier for electrons from GaN into amorphous Al₂O₃, at its (0001) face, is 0.40 eV (18%) under one laboratory's measurement. On Al₂O₃ on GaN(0001): The disorder of so small a cell leaves a built-in field of about 0.9 V/nm in the film, in HSE06, which shifts its levels with depth. The Al₂O₃ has partly ordered, following the crystal, with its O in five planes, so it is no true glass, though its band edges are taken as the glass's."], "members": [{"member": "at a depth of 1.3 Å (Ga139, which was bonded to three N and one O)", "note": "At mid-gap HSE06 has the charge +1 when bare, and +2 with the passivant. In HSE06's charge +2, +1 and −2 the passivant isn't bonded to C286, as it is in the rest. A level between the two sorts moves the passivant, which may have a barrier. Bare: In HSE06 these atoms have left their sites in the clean stack, by up to 1.9 Å: in charge −2 and −3, C286. The energies and levels of such a charge include that rearrangement. With the passivant: In HSE06 these atoms have left their sites in the clean stack, by up to 1.9 Å: in charge −2, C286. The energies and levels of such a charge include that rearrangement.", "HSE06": -1.04, "HISS": -1.07, "r²SCAN": -0.78}, {"member": "at a depth of 3.3 Å (Ga110, which was bonded to four N)", "note": "At mid-gap HSE06 has the charge +1 when bare, and +2 with the passivant. In HSE06's charge +5, +4, +3, +2 and +1 the passivant isn't bonded to C286, as it is in the rest. A level between the two sorts moves the passivant, which may have a barrier. Bare: In HSE06 these atoms have left their sites in the clean stack, by up to 2.3 Å: in charge +5, +4 and +3, N125, O151 and O225. The energies and levels of such a charge include that rearrangement. Bare: In HSE06's charge +5, +4 and +3 the stack has rebonded well beyond the defect, and an atom over 5 Å away has moved by over 1 Å. Its energy and levels include that rearrangement. Bare: In HSE06's charge +4 and +3 the stack's own anions have bonded to each other (N94–N125), which takes two holes. A level that makes such a bond may be the stack's own, and the search reaches it beside only some defects. With the passivant: In HSE06 these atoms have left their sites in the clean stack, by up to 2.2 Å: in charge +5, +4 and +3, N125, O151 and O225. The energies and levels of such a charge include that rearrangement. With the passivant: In HSE06's charge +4 the stack's own anions have bonded to each other (N94–N125), which takes two holes. A level that makes such a bond may be the stack's own, and the search reaches it beside only some defects.", "HSE06": -0.92, "HISS": -1.22, "r²SCAN": -0.71}, {"member": "at a depth of 5.9 Å (Ga79, which was bonded to four N)", "note": "At mid-gap HSE06 has the charge +1 when bare, and +2 with the passivant. In HSE06's charge +2 and +1 the passivant isn't bonded to C286, as it is in the rest. A level between the two sorts moves the passivant, which may have a barrier.", "HSE06": -0.77, "HISS": -0.97, "r²SCAN": -0.6}], "agreement": {"margin": 0.05, "all methods": {"on_each_member's_sign": {"agree": 3, "disagree": 0}, "on_each_pair's_order": {"agree": 2, "disagree": 1}}, "HISS against HSE06": {"on_each_member's_sign": {"agree": 3, "disagree": 0}, "on_each_pair's_order": {"agree": 2, "disagree": 1}, "mean_difference": -0.177, "mean_absolute_difference_as_percent_of_the_mean_size": 19.4, "mean_absolute_difference_in_changes_between_members_as_percent_of_their_mean_size": 100.0}, "r²SCAN against HSE06": {"on_each_member's_sign": {"agree": 3, "disagree": 0}, "on_each_pair's_order": {"agree": 3, "disagree": 0}, "mean_difference": 0.213, "mean_absolute_difference_as_percent_of_the_mean_size": 23.4, "mean_absolute_difference_in_changes_between_members_as_percent_of_their_mean_size": 33.3}}}, {"quantity": "the level +2/+1 with the passivant, in eV over the valence edge of GaN", "methods_and_checks": ["Plane-wave PAW DFT, with waves that fade out about a cutoff of 510 eV and end at 561, the one k-point (¼, ¼, ¼) and 0.01 eV of Gaussian smearing. The meta-GGA r²SCAN and the screened hybrid HSE06 each relaxed all the atoms, at a fixed lattice. The learned potential PET-MAD proposed the forms. Each defect is in its lowest held charge, and a group such as OH is whole unless a note says otherwise. A layer's band edges are calculated apart, in the same functional on a k-mesh, and lined up by the potential at its inner atoms. They are the bulk material's, and lack a thin layer's confinement, though a monolayer's are those of the lone sheet. A crystal's have r²SCAN's shift from spin–orbit coupling, which nothing else has, and a glass's lie in the tails of its bands. Against 10 measured activation energies of H₂'s reaction with dangling bonds and of the H's loss, with zero-point terms, HSE06 was 0.35 eV off on average (16% of their size). That missed our marks, but beat predicting no change between like cases. The others' mean misses were: HISS 0.36 eV (17%), r²SCAN 0.39 eV (18%). At the Si and Ge of a channel, its barriers counted from H₂ in the gas were on average 0.33 eV too low (21%), and its energies to free an H atom 0.48 eV too high (18%). Some of the measured barriers count from H₂ dissolved in the oxide, which could move that first error by 0.1 eV (6%) either way. Those are all in Si, SiGe, SiC or SiO₂, and no other material's, passivant's or step's energy was checked. r²SCAN's anharmonic X–H stretches were on average 2.6% from 12 measured ones, some of them on free surfaces. That failed our check, as it did no better between like cases than predicting no change. Against 10 measured levels of dangling bonds at Si and SiC under SiO₂, HSE06 was 0.58 eV off on average (28% of the gap). That failed our check, as it did no better between like cases than predicting no change. On Si its +1/0 levels were on average 0.31 eV too low (28%), and its 0/−1 levels 0.13 eV too high (12%). On SiC those of a C adatom over a second-layer C, which may not be the measured centre, were 2.01 eV too high (62%). On the hollow site, which was tried afterwards, its +1/0 level was 0.43 eV too low (13%), and its 0/−1 level 0.92 eV too high (28%). Against 46 measured levels of main-group defects in bulk crystals, placed in the middle of such stacks' channels, HSE06 gave a value for 43, and was 0.13 eV off on average (7% of the gap). That missed our marks, but beat predicting no change between like cases. Against 24 measured levels of transition metals placed likewise, HSE06 was 0.18 eV off on average (13% of the gap). That passed our check. Against 9 measured levels in insulators, which are less surely assigned, HSE06 gave a value for 7, and was 0.54 eV off on average (8% of the insulator's calculated gap), mostly too low. That missed our marks, but beat predicting no change between like cases. Against 36 measured valence offsets at insulators, HSE06 was 0.73 eV off on average (36% of their size), mostly too low. That missed our marks, but beat predicting no change between like cases. HSE06's isotropic hyperfine couplings were a median of 22% from 9 measured ones. That missed our marks, but beat predicting no change between like cases. For Al₂O₃ on GaN(0001), the HSE06 barrier for holes from GaN into amorphous Al₂O₃, at its (0001) face, is 0.65 eV (60%) under the median of 5 laboratories' measurements, which span 1.4 eV. For Al₂O₃ on GaN(0001), the HSE06 barrier for holes from GaN into amorphous Al₂O₃, at its (000-1) face, is 0.56 eV (28%) under one laboratory's measurement. For Al₂O₃ on GaN(0001), the HSE06 barrier for electrons from GaN into amorphous Al₂O₃, at its (0001) face, is 0.40 eV (18%) under one laboratory's measurement. On Al₂O₃ on GaN(0001): The disorder of so small a cell leaves a built-in field of about 0.9 V/nm in the film, in HSE06, which shifts its levels with depth. The Al₂O₃ has partly ordered, following the crystal, with its O in five planes, so it is no true glass, though its band edges are taken as the glass's."], "members": [{"member": "at a depth of 1.3 Å (Ga139, which was bonded to three N and one O)", "note": "In HSE06 these two charges are never the lowest together. In HSE06's charge +2, +1 and −2 the passivant isn't bonded to C286, as it is in the rest. A level between the two sorts moves the passivant, which may have a barrier. Bare: In HSE06 these atoms have left their sites in the clean stack, by up to 1.9 Å: in charge −2 and −3, C286. The energies and levels of such a charge include that rearrangement. With the passivant: In HSE06 these atoms have left their sites in the clean stack, by up to 1.9 Å: in charge −2, C286. The energies and levels of such a charge include that rearrangement.", "HSE06": 2.37, "HISS": 2.72, "TASK": 2.06, "r²SCAN": 1.75}, {"member": "at a depth of 3.3 Å (Ga110, which was bonded to four N)", "note": "In HSE06's charge +5, +4, +3, +2 and +1 the passivant isn't bonded to C286, as it is in the rest. A level between the two sorts moves the passivant, which may have a barrier. Bare: In HSE06 these atoms have left their sites in the clean stack, by up to 2.3 Å: in charge +5, +4 and +3, N125, O151 and O225. The energies and levels of such a charge include that rearrangement. Bare: In HSE06's charge +5, +4 and +3 the stack has rebonded well beyond the defect, and an atom over 5 Å away has moved by over 1 Å. Its energy and levels include that rearrangement. Bare: In HSE06's charge +4 and +3 the stack's own anions have bonded to each other (N94–N125), which takes two holes. A level that makes such a bond may be the stack's own, and the search reaches it beside only some defects. With the passivant: In HSE06 these atoms have left their sites in the clean stack, by up to 2.2 Å: in charge +5, +4 and +3, N125, O151 and O225. The energies and levels of such a charge include that rearrangement. With the passivant: In HSE06's charge +4 the stack's own anions have bonded to each other (N94–N125), which takes two holes. A level that makes such a bond may be the stack's own, and the search reaches it beside only some defects.", "HSE06": 2.14, "HISS": 2.63, "TASK": 1.81, "r²SCAN": 1.5}, {"member": "at a depth of 5.9 Å (Ga79, which was bonded to four N)", "note": "In HSE06 these two charges are never the lowest together. In HSE06's charge +2 and +1 the passivant isn't bonded to C286, as it is in the rest. A level between the two sorts moves the passivant, which may have a barrier.", "HSE06": 2.23, "HISS": 2.6, "TASK": 1.81, "r²SCAN": 1.61}], "agreement": {"margin": 0.05, "HISS against HSE06": {"on_each_member's_sign": {"agree": 3, "disagree": 0}, "on_each_pair's_order": {"agree": 2, "disagree": 0, "too_close_to_tell": 1}, "mean_difference": 0.403, "mean_absolute_difference_as_percent_of_the_mean_size": 18.0, "mean_absolute_difference_in_changes_between_members_as_percent_of_their_mean_size": 60.9}, "TASK against HSE06": {"on_each_member's_sign": {"agree": 3, "disagree": 0}, "on_each_pair's_order": {"agree": 2, "disagree": 0, "too_close_to_tell": 1}, "mean_difference": -0.353, "mean_absolute_difference_as_percent_of_the_mean_size": 15.7, "mean_absolute_difference_in_changes_between_members_as_percent_of_their_mean_size": 47.8}, "r²SCAN against HSE06": {"on_each_member's_sign": {"agree": 3, "disagree": 0}, "on_each_pair's_order": {"agree": 3, "disagree": 0}, "mean_difference": -0.627, "mean_absolute_difference_as_percent_of_the_mean_size": 27.9, "mean_absolute_difference_in_changes_between_members_as_percent_of_their_mean_size": 8.7}}}, {"quantity": "the level +2/0 with the passivant, in eV over the valence edge of GaN", "methods_and_checks": ["Plane-wave PAW DFT, with waves that fade out about a cutoff of 510 eV and end at 561, the one k-point (¼, ¼, ¼) and 0.01 eV of Gaussian smearing. The meta-GGA r²SCAN and the screened hybrid HSE06 each relaxed all the atoms, at a fixed lattice. The learned potential PET-MAD proposed the forms. Each defect is in its lowest held charge, and a group such as OH is whole unless a note says otherwise. A layer's band edges are calculated apart, in the same functional on a k-mesh, and lined up by the potential at its inner atoms. They are the bulk material's, and lack a thin layer's confinement, though a monolayer's are those of the lone sheet. A crystal's have r²SCAN's shift from spin–orbit coupling, which nothing else has, and a glass's lie in the tails of its bands. Against 10 measured activation energies of H₂'s reaction with dangling bonds and of the H's loss, with zero-point terms, HSE06 was 0.35 eV off on average (16% of their size). That missed our marks, but beat predicting no change between like cases. The others' mean misses were: HISS 0.36 eV (17%), r²SCAN 0.39 eV (18%). At the Si and Ge of a channel, its barriers counted from H₂ in the gas were on average 0.33 eV too low (21%), and its energies to free an H atom 0.48 eV too high (18%). Some of the measured barriers count from H₂ dissolved in the oxide, which could move that first error by 0.1 eV (6%) either way. Those are all in Si, SiGe, SiC or SiO₂, and no other material's, passivant's or step's energy was checked. r²SCAN's anharmonic X–H stretches were on average 2.6% from 12 measured ones, some of them on free surfaces. That failed our check, as it did no better between like cases than predicting no change. Against 10 measured levels of dangling bonds at Si and SiC under SiO₂, HSE06 was 0.58 eV off on average (28% of the gap). That failed our check, as it did no better between like cases than predicting no change. On Si its +1/0 levels were on average 0.31 eV too low (28%), and its 0/−1 levels 0.13 eV too high (12%). On SiC those of a C adatom over a second-layer C, which may not be the measured centre, were 2.01 eV too high (62%). On the hollow site, which was tried afterwards, its +1/0 level was 0.43 eV too low (13%), and its 0/−1 level 0.92 eV too high (28%). Against 46 measured levels of main-group defects in bulk crystals, placed in the middle of such stacks' channels, HSE06 gave a value for 43, and was 0.13 eV off on average (7% of the gap). That missed our marks, but beat predicting no change between like cases. Against 24 measured levels of transition metals placed likewise, HSE06 was 0.18 eV off on average (13% of the gap). That passed our check. Against 9 measured levels in insulators, which are less surely assigned, HSE06 gave a value for 7, and was 0.54 eV off on average (8% of the insulator's calculated gap), mostly too low. That missed our marks, but beat predicting no change between like cases. Against 36 measured valence offsets at insulators, HSE06 was 0.73 eV off on average (36% of their size), mostly too low. That missed our marks, but beat predicting no change between like cases. HSE06's isotropic hyperfine couplings were a median of 22% from 9 measured ones. That missed our marks, but beat predicting no change between like cases. For Al₂O₃ on GaN(0001), the HSE06 barrier for holes from GaN into amorphous Al₂O₃, at its (0001) face, is 0.65 eV (60%) under the median of 5 laboratories' measurements, which span 1.4 eV. For Al₂O₃ on GaN(0001), the HSE06 barrier for holes from GaN into amorphous Al₂O₃, at its (000-1) face, is 0.56 eV (28%) under one laboratory's measurement. For Al₂O₃ on GaN(0001), the HSE06 barrier for electrons from GaN into amorphous Al₂O₃, at its (0001) face, is 0.40 eV (18%) under one laboratory's measurement. On Al₂O₃ on GaN(0001): The disorder of so small a cell leaves a built-in field of about 0.9 V/nm in the film, in HSE06, which shifts its levels with depth. The Al₂O₃ has partly ordered, following the crystal, with its O in five planes, so it is no true glass, though its band edges are taken as the glass's."], "members": [{"member": "at a depth of 1.3 Å (Ga139, which was bonded to three N and one O)", "note": "In HSE06's charge +2, +1 and −2 the passivant isn't bonded to C286, as it is in the rest. A level between the two sorts moves the passivant, which may have a barrier. Bare: In HSE06 these atoms have left their sites in the clean stack, by up to 1.9 Å: in charge −2 and −3, C286. The energies and levels of such a charge include that rearrangement. With the passivant: In HSE06 these atoms have left their sites in the clean stack, by up to 1.9 Å: in charge −2, C286. The energies and levels of such a charge include that rearrangement.", "HSE06": 1.78, "HISS": 2.13, "TASK": 1.36, "r²SCAN": 1.18}, {"member": "at a depth of 5.9 Å (Ga79, which was bonded to four N)", "note": "In HSE06's charge +2 and +1 the passivant isn't bonded to C286, as it is in the rest. A level between the two sorts moves the passivant, which may have a barrier.", "HSE06": 2.19, "HISS": 2.57, "TASK": 1.8, "r²SCAN": 1.62}], "agreement": {"margin": 0.05, "HISS against HSE06": {"on_each_member's_sign": {"agree": 2, "disagree": 0}, "on_each_pair's_order": {"agree": 1, "disagree": 0}, "mean_difference": 0.365, "mean_absolute_difference_as_percent_of_the_mean_size": 18.4, "mean_absolute_difference_in_changes_between_members_as_percent_of_their_mean_size": 7.3}, "TASK against HSE06": {"on_each_member's_sign": {"agree": 2, "disagree": 0}, "on_each_pair's_order": {"agree": 1, "disagree": 0}, "mean_difference": -0.405, "mean_absolute_difference_as_percent_of_the_mean_size": 20.4, "mean_absolute_difference_in_changes_between_members_as_percent_of_their_mean_size": 7.3}, "r²SCAN against HSE06": {"on_each_member's_sign": {"agree": 2, "disagree": 0}, "on_each_pair's_order": {"agree": 1, "disagree": 0}, "mean_difference": -0.585, "mean_absolute_difference_as_percent_of_the_mean_size": 29.5, "mean_absolute_difference_in_changes_between_members_as_percent_of_their_mean_size": 7.3}}}, {"quantity": "the level +1/0 with the passivant, in eV over the valence edge of GaN", "methods_and_checks": ["Plane-wave PAW DFT, with waves that fade out about a cutoff of 510 eV and end at 561, the one k-point (¼, ¼, ¼) and 0.01 eV of Gaussian smearing. The meta-GGA r²SCAN and the screened hybrid HSE06 each relaxed all the atoms, at a fixed lattice. The learned potential PET-MAD proposed the forms. Each defect is in its lowest held charge, and a group such as OH is whole unless a note says otherwise. A layer's band edges are calculated apart, in the same functional on a k-mesh, and lined up by the potential at its inner atoms. They are the bulk material's, and lack a thin layer's confinement, though a monolayer's are those of the lone sheet. A crystal's have r²SCAN's shift from spin–orbit coupling, which nothing else has, and a glass's lie in the tails of its bands. Against 10 measured activation energies of H₂'s reaction with dangling bonds and of the H's loss, with zero-point terms, HSE06 was 0.35 eV off on average (16% of their size). That missed our marks, but beat predicting no change between like cases. The others' mean misses were: HISS 0.36 eV (17%), r²SCAN 0.39 eV (18%). At the Si and Ge of a channel, its barriers counted from H₂ in the gas were on average 0.33 eV too low (21%), and its energies to free an H atom 0.48 eV too high (18%). Some of the measured barriers count from H₂ dissolved in the oxide, which could move that first error by 0.1 eV (6%) either way. Those are all in Si, SiGe, SiC or SiO₂, and no other material's, passivant's or step's energy was checked. r²SCAN's anharmonic X–H stretches were on average 2.6% from 12 measured ones, some of them on free surfaces. That failed our check, as it did no better between like cases than predicting no change. Against 10 measured levels of dangling bonds at Si and SiC under SiO₂, HSE06 was 0.58 eV off on average (28% of the gap). That failed our check, as it did no better between like cases than predicting no change. On Si its +1/0 levels were on average 0.31 eV too low (28%), and its 0/−1 levels 0.13 eV too high (12%). On SiC those of a C adatom over a second-layer C, which may not be the measured centre, were 2.01 eV too high (62%). On the hollow site, which was tried afterwards, its +1/0 level was 0.43 eV too low (13%), and its 0/−1 level 0.92 eV too high (28%). Against 46 measured levels of main-group defects in bulk crystals, placed in the middle of such stacks' channels, HSE06 gave a value for 43, and was 0.13 eV off on average (7% of the gap). That missed our marks, but beat predicting no change between like cases. Against 24 measured levels of transition metals placed likewise, HSE06 was 0.18 eV off on average (13% of the gap). That passed our check. Against 9 measured levels in insulators, which are less surely assigned, HSE06 gave a value for 7, and was 0.54 eV off on average (8% of the insulator's calculated gap), mostly too low. That missed our marks, but beat predicting no change between like cases. Against 36 measured valence offsets at insulators, HSE06 was 0.73 eV off on average (36% of their size), mostly too low. That missed our marks, but beat predicting no change between like cases. HSE06's isotropic hyperfine couplings were a median of 22% from 9 measured ones. That missed our marks, but beat predicting no change between like cases. For Al₂O₃ on GaN(0001), the HSE06 barrier for holes from GaN into amorphous Al₂O₃, at its (0001) face, is 0.65 eV (60%) under the median of 5 laboratories' measurements, which span 1.4 eV. For Al₂O₃ on GaN(0001), the HSE06 barrier for holes from GaN into amorphous Al₂O₃, at its (000-1) face, is 0.56 eV (28%) under one laboratory's measurement. For Al₂O₃ on GaN(0001), the HSE06 barrier for electrons from GaN into amorphous Al₂O₃, at its (0001) face, is 0.40 eV (18%) under one laboratory's measurement. On Al₂O₃ on GaN(0001): The disorder of so small a cell leaves a built-in field of about 0.9 V/nm in the film, in HSE06, which shifts its levels with depth. The Al₂O₃ has partly ordered, following the crystal, with its O in five planes, so it is no true glass, though its band edges are taken as the glass's."], "members": [{"member": "at a depth of 1.3 Å (Ga139, which was bonded to three N and one O)", "note": "In HSE06 these two charges are never the lowest together. In HSE06's charge +2, +1 and −2 the passivant isn't bonded to C286, as it is in the rest. A level between the two sorts moves the passivant, which may have a barrier. Bare: In HSE06 these atoms have left their sites in the clean stack, by up to 1.9 Å: in charge −2 and −3, C286. The energies and levels of such a charge include that rearrangement. With the passivant: In HSE06 these atoms have left their sites in the clean stack, by up to 1.9 Å: in charge −2, C286. The energies and levels of such a charge include that rearrangement.", "HSE06": 1.18, "HISS": 1.54, "TASK": 0.66, "r²SCAN": 0.62}, {"member": "at a depth of 3.3 Å (Ga110, which was bonded to four N)", "note": "In HSE06's charge +5, +4, +3, +2 and +1 the passivant isn't bonded to C286, as it is in the rest. A level between the two sorts moves the passivant, which may have a barrier. Bare: In HSE06 these atoms have left their sites in the clean stack, by up to 2.3 Å: in charge +5, +4 and +3, N125, O151 and O225. The energies and levels of such a charge include that rearrangement. Bare: In HSE06's charge +5, +4 and +3 the stack has rebonded well beyond the defect, and an atom over 5 Å away has moved by over 1 Å. Its energy and levels include that rearrangement. Bare: In HSE06's charge +4 and +3 the stack's own anions have bonded to each other (N94–N125), which takes two holes. A level that makes such a bond may be the stack's own, and the search reaches it beside only some defects. With the passivant: In HSE06 these atoms have left their sites in the clean stack, by up to 2.2 Å: in charge +5, +4 and +3, N125, O151 and O225. The energies and levels of such a charge include that rearrangement. With the passivant: In HSE06's charge +4 the stack's own anions have bonded to each other (N94–N125), which takes two holes. A level that makes such a bond may be the stack's own, and the search reaches it beside only some defects.", "HSE06": 2.2, "HISS": 2.63, "TASK": 1.85, "r²SCAN": 1.67}, {"member": "at a depth of 5.9 Å (Ga79, which was bonded to four N)", "note": "In HSE06 these two charges are never the lowest together. In HSE06's charge +2 and +1 the passivant isn't bonded to C286, as it is in the rest. A level between the two sorts moves the passivant, which may have a barrier.", "HSE06": 2.15, "HISS": 2.55, "TASK": 1.78, "r²SCAN": 1.63}], "agreement": {"margin": 0.05, "HISS against HSE06": {"on_each_member's_sign": {"agree": 3, "disagree": 0}, "on_each_pair's_order": {"agree": 2, "disagree": 0, "too_close_to_tell": 1}, "mean_difference": 0.397, "mean_absolute_difference_as_percent_of_the_mean_size": 21.5, "mean_absolute_difference_in_changes_between_members_as_percent_of_their_mean_size": 6.9}, "TASK against HSE06": {"on_each_member's_sign": {"agree": 3, "disagree": 0}, "on_each_pair's_order": {"agree": 2, "disagree": 0, "too_close_to_tell": 1}, "mean_difference": -0.413, "mean_absolute_difference_as_percent_of_the_mean_size": 22.4, "mean_absolute_difference_in_changes_between_members_as_percent_of_their_mean_size": 16.7}, "r²SCAN against HSE06": {"on_each_member's_sign": {"agree": 3, "disagree": 0}, "on_each_pair's_order": {"agree": 2, "disagree": 0, "too_close_to_tell": 1}, "mean_difference": -0.537, "mean_absolute_difference_as_percent_of_the_mean_size": 29.1, "mean_absolute_difference_in_changes_between_members_as_percent_of_their_mean_size": 3.9}}}]}